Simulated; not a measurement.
{"formula": "Ca2Pd5SnGe2", "space_group": "P4/mbm", "property": "relaxed structure and formation energy", "method": {"name": "r²SCAN", "program": "dft", "known_error": "On alloys and other crystals with few anions or none in our tests, it missed measured formation enthalpies by 0.05 eV per atom and volumes by 1.5% on average. Its competing phases and elements may have used any of our builds. Put on one zero, their energies agreed within 0.13 meV per atom in nine of ten, but about one magnetic run in fifty ended in another state."}, "notes": ["A learned potential took the relaxation's first steps, and DFT finished it. No distortion of lower symmetry was looked for, except any that an order of spins or orbitals brings, so the crystal may be unstable against one.", "The values with spin–orbit coupling rest on a further run, with no atom moved. All the others leave it out.", "The hull is built from a list of measured and predicted phases of these elements, in the same method. Most of those were relaxed by a learned potential and then loosely by DFT, which in a few left the potential's cell as it was.", "In our tests the cohesive energies of 22 transition metals missed by 0.4 eV per atom on average, and a compound carries its elements' errors in proportion.", "The states at the Fermi level are averaged over about 0.1 eV.", "A label such as Pd1 counts that element's sites, in the structure's order.", "Our list of phases has no other structure of this formula, so none was compared.", "r²SCAN puts grey tin, the reference for Sn, about 0.1 eV per atom too far below white tin, the metal (against the real difference in Mehl et al., arXiv:2010.07168). So a metal's formation energy can be about 0.1 eV too high for each Sn atom, as our fit to measured intermetallics also finds, with a wide scatter. That changes its energy above the hull only where elemental Sn is a competing phase."], "values": {"formation_energy_eV_per_atom": -0.662, "energy_above_hull_meV_per_atom": 80, "cohesive_energy_eV_per_atom": 4.23, "band_gap_eV": 0.0, "states_at_fermi_level_per_eV_per_atom": 0.42, "unenhanced_sommerfeld_coefficient_mJ_per_K2_per_mol_of_atoms": 0.98, "density_g_per_cm3": 7.89, "volume_Å3_per_atom": 18.45, "magnetic_order": "none", "formation_energy_with_spin_orbit_eV_per_atom": -0.658, "band_gap_with_spin_orbit_eV": 0.0, "states_at_fermi_level_with_spin_orbit_per_eV_per_atom": 0.41, "dimensions_of_bonding": 3, "is_polar": false, "nearest_neighbours_Å": {"Pd–Ge": 2.52, "Pd–Sn": 2.81, "Ca–Ge": 2.91}, "neighbours": {"Ca": "3 Ge (1 at 2.91 and 2 at 3.11 Å), 10 Pd (2 at 3.08, 4 at 3.23 and 4 at 3.24 Å) and 2 Ca at 3.51 Å", "Pd1": "4 Ge at 2.52 Å, 4 Ca at 3.08 Å and 4 Pd at 3.09 Å", "Pd2": "2 Ge at 2.56 Å, 2 Sn at 2.81 Å, 3 Pd (1 at 3.09 and 2 at 3.11 Å) and 4 Ca (2 at 3.23 and 2 at 3.24 Å)", "Sn": "8 Pd at 2.81 Å [cube]", "Ge": "6 Pd (2 at 2.52 and 4 at 2.56 Å) and 3 Ca (1 at 2.91 and 2 at 3.11 Å)"}, "shortest_distances_of_other_pairs_Å": {"Sn–Sn": 3.51, "Ge–Ge": 3.51, "Ca–Sn": 3.79}, "lowest_mixture_of_other_formulas": [{"formula": "CaPd2Ge", "space_group": "Pnma", "share_of_atoms": 0.418, "formation_energy_eV_per_atom": -0.793, "structure_is_from": "Alexandria"}, {"formula": "CaPd3Sn2", "space_group": "Pnma", "share_of_atoms": 0.3, "formation_energy_eV_per_atom": -0.701, "structure_is_by_analogy": true}, {"formula": "CaPd5Ge3", "space_group": "Pnma", "share_of_atoms": 0.204, "formation_energy_eV_per_atom": -0.67, "structure_is_from": "OQMD"}, {"formula": "Ca5Pd6Ge6", "space_group": "Im-3m", "share_of_atoms": 0.077, "formation_energy_eV_per_atom": -0.825, "structure_is_from": "the Materials Project"}], "energy_above_that_mixture_meV_per_atom": 80}, "structure": {"cell": {"a": 10.254, "c": 3.51}, "sites": [["Ca", "4g", 0.1744, 0.6744, 0], ["Pd", "2c", 0, 0.5, 0.5], ["Pd", "8j", 0.0615, 0.2052, 0.5], ["Sn", "2a", 0, 0, 0], ["Ge", "4g", 0.375, 0.875, 0]], "relaxed_in": "r²SCAN", "before_relaxation": {"source": "a calculated one from the Alexandria database", "space_group": "P4/mbm", "cell": {"a": 10.315, "c": 3.553}, "sites": [["Ca", "4g", 0.1745, 0.6745, 0], ["Pd", "2c", 0, 0.5, 0.5], ["Pd", "8j", 0.062, 0.2053, 0.5], ["Sn", "2a", 0, 0, 0], ["Ge", "4g", 0.375, 0.875, 0]]}}, "notes_on_the_results": {"notes": ["The formation energy is relative to fcc Ca, fcc Pd (ferromagnetic in r²SCAN, unlike the real metal; the moments lower that metal by about 10 meV per Pd atom), grey Sn and diamond Ge.", "No lower state came from starting with parallel spins."]}, "run_times": {"relaxation_and_ground_state": ["The learned potential PET-MAD, first guess at the structure, which DFT may not use (20 atoms): 10 s on 4 vCPUs (Intel Xeon).", "r²SCAN single point, 4 runs (20 atoms): from 22 s (90 k-points, light settings) to 47 s (32 k-points, spin-polarised) on 4 vCPUs (Intel Xeon), summing to 2.6 min.", "r²SCAN single point (20 atoms, 252 k-points): 26 s on 16 vCPUs (Intel Xeon).", "r²SCAN relaxation, 2 runs (20 atoms): 35 s (108 k-points, 10 steps) and 53 s (252 k-points, 6 steps) on 16 vCPUs (Intel Xeon).", "r²SCAN single point with band energies (20 atoms, 112 k-points, bands at 90 k-points): 31 s on 16 vCPUs (Intel Xeon).", "r²SCAN single point with density of states (20 atoms, 72 k-points, 576-point k-mesh for the density of states): 25 s on 16 vCPUs (Intel Xeon).", "r²SCAN+SOC single point with density of states (20 atoms, 72 k-points, 576-point k-mesh for the density of states): 2.1 min on 16 vCPUs (Intel Xeon).", "Together these used 90 vCPU-minutes."]}}